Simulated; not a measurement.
{"title": "SiH₂(g) + CH₃* → CH₂(SiH₃)*, at a surface Si atom on otherwise H-covered 4H-SiC(0001)", "sort": "insertion in a surface bond", "process": "epitaxy on 4H-SiC from the vapour, or its doping, pretreatment or contamination", "equation": "SiH₂(g) + CH₃* → CH₂(SiH₃)*", "surface": "H-covered 4H-SiC(0001): the face that ends in Si. Each dangling bond bears H, except at the reacting site. The site is two neighbouring top atoms (Si and Si), of which the first bears CH₃ and the second H. The step takes place at the first of those two atoms. In the equation, * marks a group on the surface.", "molecules": ["silylene"], "series": [{"series": "insertion in a surface bond, as the reaction changes (crystal: 4H-SiC; face: (0001); cover of the other sites: H; other atom's group: H; at a surface Si atom)", "what_changes": "the reaction", "here": "SiH₂(g) + CH₃* → CH₂(SiH₃)*"}, {"series": "insertion in a surface bond, as the face changes (reaction: SiH₂(g) + CH₃* → CH₂(SiH₃)*; crystal: 4H-SiC; cover of the other sites: H; other atom's group: H)", "what_changes": "the face", "here": "(0001), at a surface Si atom"}], "method": {"slab": "The slab has 8 atomic layers, and was built at the bulk's r²SCAN+rVV10 lattice constants. Its lowest two layers are held, as is the underside's ending of H. The top's reconstruction and cover were chosen, and weren't tested against others. For this record DFT relaxed all but the 36 held atoms of the slab's 123 (Si₄₈C₄₉H₂₆), in a periodic cell of 10.65 by 10.65 Å at 120° (0.98 nm²) that is 27.5 Å high.", "dft": "Plane-wave PAW DFT in our DFT code, with a cutoff of 510 eV (around which the plane waves fade out), a 2×2 mesh of k-points shifted from Γ by 0.5 and 0.5 of a step, Gaussian smearing of 0.02 eV and a dipole correction. Each gas is one molecule in a box, at the same cutoff. Structures were converged on r²SCAN+rVV10's own forces, to 0.03 eV/Å unless a doubt says otherwise, by our optimiser, in which a learned potential only chooses the next point. Each energy is then a single point with a search for lower electronic states, magnetic ones included. The values in HSE06-D3(BJ), rev-vdW-DF2, RPBE and ωB97M-V are such single points on r²SCAN+rVV10's structures, and not those methods' own minima or saddles. RPBE has no dispersion term, so can put a state that dispersion binds, as it does a large adsorbed molecule, far too high.", "search": "Paths were searched with the potential PET-MAD (PET-MAD-S 1.6, learned from r²SCAN without spin), with D3(BJ) added. From 3 choices of reacting atoms it relaxed 112 poses with the bonds half made, tried to climb from 16 of them to saddles, and drove the bonds from 10 other starts, and found 7 paths, repeats included. 3 of the lowest paths were then tried in DFT. The record gives one that runs downhill from the gas if there is one, and otherwise the lowest, preferring those without side reactions. Each saddle has a negative curvature in DFT, and was followed down on both sides. A lower path, or another reaction altogether, may exist. Any barrier between the gas and the path's start wasn't searched for in DFT.", "clusters": "A value “on a cluster” is the slab's in ωB97M-V, plus the named method's less ωB97M-V's on CH8Si2, which is cut from each structure around the reacting atoms, with H on its 3 cut bonds. A gas is its own cluster. Those runs are our DFT code's, all-electron and scalar-relativistic, with the functionals in x2c-TZVPPall with added diffuse functions, and with no counterpoise correction. CCSD(T) is on restricted Hartree–Fock orbitals, with a frozen core and frozen natural orbitals, in x2c-TZVPPall, and MP2 adds the step to x2c-QZVPPall with diffuse functions, without extrapolating. Whatever the cluster leaves out, such as most of a molecule's binding by dispersion, stays the hybrid's. As a test of the cut, the change from r²SCAN+rVV10 to ωB97M-V in the barrier differs by 0.00 eV between cluster and slab, or 0% of that value.", "zero_point_terms": "They are harmonic, from the vibrations of 8 atoms at and around the reacting bonds, with all the others held. Each is for r²SCAN+rVV10's own states, and needn't suit a method whose value is between others.", "warnings": "The optimiser's points go through the program's interface for dynamics, which can warn of a trajectory's energy whenever the search jumps to an unrelated structure. A real change of electronic state at a given structure shows against its single point, and is then listed as a doubt."}, "known_errors": ["This sort of step hasn't been checked against measurements. Where 17 of our saddles' energies from the gas were set against experiments, mostly for small molecules on silicon and metals, r²SCAN+rVV10 was off by 0.38 eV on average (70% of their mean size), and too low in 16. On the same structures the error was 0.30 eV (55%) in rev-vdW-DF2, 0.28 eV (51%) in RPBE.", "In 94 random steps of this kind, a second search with two to four times the tries found a path more than 0.1 eV lower, or one with no barrier, in 6, where barriers averaged 1.0 eV. Six slower ones hadn't ended, and neither search can find a mechanism that wasn't among its routes.", "On our structures, mostly of non-metals, VASP's single points repeated 133 of r²SCAN+rVV10's barriers to 0.008 eV on average (1% of their mean size), and 159 reaction energies to 0.012 eV (1%). A finer k-mesh moved such values by under 0.01 eV on average (under 1%), and by 0.17 eV at most.", "Energies are electronic ones, extrapolated to no smearing, with no zero-point, thermal or entropy terms and no spin–orbit coupling. They hold for this slab and coverage, and the slab's size wasn't varied for this case."], "doubts": ["Some of these results are doubtful; see the notes after them."], "reacting_bonds": {"site_and_mechanism": "the Si atom enters the C–H bond", "bonds_to_form": ["Si124–C120", "Si124–H122"], "bonds_to_break": ["C120–H122"]}, "outcome": "One saddle was found on the path.", "values": [{"quantity": "barrier", "definition": "The energy of the saddle less that of the path's start.", "eV": {"r²SCAN+rVV10": 0.72, "CCSD(T) on a cluster": 0.96, "HSE06-D3(BJ)": 0.86, "rev-vdW-DF2": 0.74, "RPBE": 0.83, "ωB97M-V": 1.07}, "agreement": "The slab's 4 methods with dispersion span 0.35 eV, or 49% of r²SCAN+rVV10's value.", "zero_point_term_to_add_eV": {"r²SCAN+rVV10": -0.06}}, {"quantity": "saddle's energy from the gas", "definition": "The energy of the saddle less that of the reactants apart. It's negative where the saddle lies below the gas's level.", "eV": {"r²SCAN+rVV10": 0.37, "CCSD(T) on a cluster": 0.73, "HSE06-D3(BJ)": 0.43, "rev-vdW-DF2": 0.42, "RPBE": 0.81, "ωB97M-V": 0.8}, "agreement": "The slab's 4 methods with dispersion agree on the sign, and span 0.43 eV, or 116% of r²SCAN+rVV10's value. RPBE, without dispersion, has the same sign as r²SCAN+rVV10.", "zero_point_term_to_add_eV": {"r²SCAN+rVV10": 0.02}}, {"quantity": "reverse barrier", "definition": "The energy of the saddle less that of the path's end.", "eV": {"r²SCAN+rVV10": 2.9, "CCSD(T) on a cluster": 3.07, "HSE06-D3(BJ)": 2.98, "rev-vdW-DF2": 2.71, "RPBE": 2.71, "ωB97M-V": 3.13}, "agreement": "The slab's 4 methods with dispersion span 0.42 eV, or 14% of r²SCAN+rVV10's value.", "zero_point_term_to_add_eV": {"r²SCAN+rVV10": -0.1}}, {"quantity": "adsorption energy", "definition": "The energy of the path's start less that of the reactants apart. It's negative where the gas binds, before it reacts. Only places near the reacting sites were searched.", "eV": {"r²SCAN+rVV10": -0.35, "CCSD(T) on a cluster": -0.23, "HSE06-D3(BJ)": -0.43, "rev-vdW-DF2": -0.32, "RPBE": -0.02, "ωB97M-V": -0.27}, "agreement": "The slab's 4 methods with dispersion agree on the sign, and span 0.16 eV, or 46% of r²SCAN+rVV10's value.", "zero_point_term_to_add_eV": {"r²SCAN+rVV10": 0.07}}, {"quantity": "reaction energy", "definition": "The energy of the path's end less that of the reactants apart. It's negative where the step releases energy. The product is the minimum in which this path ends, and may not be the lowest.", "eV": {"r²SCAN+rVV10": -2.53, "CCSD(T) on a cluster": -2.34, "HSE06-D3(BJ)": -2.56, "rev-vdW-DF2": -2.28, "RPBE": -1.9, "ωB97M-V": -2.32}, "agreement": "The slab's 4 methods with dispersion agree on the sign, and span 0.28 eV, or 11% of r²SCAN+rVV10's value. RPBE, without dispersion, has the same sign as r²SCAN+rVV10.", "zero_point_term_to_add_eV": {"r²SCAN+rVV10": 0.11}}], "rate_constants": {"about": "log₁₀ of rates in s⁻¹ over one saddle at one site, by harmonic transition-state theory. Each takes its method's energies, and r²SCAN+rVV10's quantum vibrations of the atoms that the zero-point terms cover, with those under 50 cm⁻¹ raised to that. The spread is that of the methods with dispersion. It isn't the whole error, since tunnelling, other paths, anharmonic motion and the other atoms' entropy are left out. None is given where a barrier is too low for the theory, or from a molecule that the method binds by under 3kT. They haven't been checked against measurements, and aren't rates of growth or etching.", "tables": [{"of": "From the gas over the saddle. It's for a free site and an ideal gas at 1 Torr, and holds while adsorbed molecules mostly desorb again. None is given where they would mostly fill the site.", "rates": [{"celsius": 1100, "log10_per_second": {"r²SCAN+rVV10": 1.0, "CCSD(T) on a cluster": -0.3, "HSE06-D3(BJ)": 0.9, "rev-vdW-DF2": 0.9, "RPBE": -0.5, "ωB97M-V": -0.5}, "spread_in_decades": 1.5}, {"celsius": 1350, "log10_per_second": {"r²SCAN+rVV10": 1.4, "CCSD(T) on a cluster": 0.3, "HSE06-D3(BJ)": 1.2, "rev-vdW-DF2": 1.2, "RPBE": 0.0, "ωB97M-V": 0.0}, "spread_in_decades": 1.4}, {"celsius": 1600, "log10_per_second": {"r²SCAN+rVV10": 1.6, "CCSD(T) on a cluster": 0.7, "HSE06-D3(BJ)": 1.5, "rev-vdW-DF2": 1.5, "RPBE": 0.5, "ωB97M-V": 0.5}, "spread_in_decades": 1.1}]}, {"of": "From the path's start over the saddle. The molecule can desorb instead, so this doesn't rank gases by how readily they react.", "rates": [{"celsius": 1100, "log10_per_second": {"r²SCAN+rVV10": null, "CCSD(T) on a cluster": null, "HSE06-D3(BJ)": 9.2, "rev-vdW-DF2": null, "RPBE": null, "ωB97M-V": null}}]}, {"of": "Backwards from the path's end over the saddle.", "rates": [{"celsius": 1100, "log10_per_second": {"r²SCAN+rVV10": 3.4, "CCSD(T) on a cluster": 2.8, "HSE06-D3(BJ)": 3.1, "rev-vdW-DF2": 4.1, "RPBE": 4.1, "ωB97M-V": 2.6}, "spread_in_decades": 1.5}, {"celsius": 1350, "log10_per_second": {"r²SCAN+rVV10": 5.1, "CCSD(T) on a cluster": 4.5, "HSE06-D3(BJ)": 4.8, "rev-vdW-DF2": 5.7, "RPBE": 5.7, "ωB97M-V": 4.4}, "spread_in_decades": 1.3}, {"celsius": 1600, "log10_per_second": {"r²SCAN+rVV10": 6.3, "CCSD(T) on a cluster": 5.8, "HSE06-D3(BJ)": 6.0, "rev-vdW-DF2": 6.8, "RPBE": 6.8, "ωB97M-V": 5.6}, "spread_in_decades": 1.2}]}]}, "states": {"about": "All of these are r²SCAN+rVV10's, unless a key names another method. An atom's number is its place in the cell, and a bonded neighbour is any atom within about 1.3 times the sum of the covalent radii, which at a saddle can be a mere contact. Energies count from the surface before the step, with any arriving gas far away. An imaginary wavenumber is from DFT's curvature along a direction that the optimiser's model gave, so its size is a lower limit. Stiff vibrations are the harmonic ones above 1300 cm⁻¹, of the atoms around the reacting bonds alone. A slab's gap and edges are those of the whole thin slab at its k-points, surface states and underside included, so they aren't the material's own. Those points omit Γ, so they can overstate even the slab's gap, and serve only to compare states. Where a molecule has no bound empty level, its LUMO is a state of its box. The dipole is the whole cell's, and is positive where its positive end is on top.", "in_order": [{"state": "the surface before the step", "is": "a minimum", "lengths_Å": {"C120–H122": 1.09}, "stiff_vibrations_per_cm": [1442, 1446, 3038, 3117, 3118], "bonded_neighbours_Å": {"C120": "H122 1.09, H123 1.09, H121 1.09, Si5 1.87", "H122": "C120 1.09"}, "bader_charges_e": {"C120": -0.78, "H122": 0.02}, "gap_eV": {"r²SCAN+rVV10": 3.16, "HSE06-D3(BJ)": 3.76}, "band_edges_from_the_vacuum_eV": {"r²SCAN+rVV10": {"highest_filled": -6.0, "lowest_empty": -2.84}, "HSE06-D3(BJ)": {"highest_filled": -6.38, "lowest_empty": -2.62}}, "dipole_e_Å": -0.89}, {"state": "the arriving gas", "is": "a molecule of SiH₂", "stiff_vibrations_per_cm": [2040, 2044], "bonded_neighbours_Å": {"Si124": "H126 1.52, H125 1.52"}, "bader_charges_e": {"Si124": 1.38}, "homo_lumo_gap_eV": {"r²SCAN+rVV10": 2.58, "HSE06-D3(BJ)": 3.01}}, {"state": "the path's start", "is": "a minimum", "energy_eV": -0.35, "lengths_Å": {"Si124–C120": 2.72, "Si124–H122": 2.02, "C120–H122": 1.12}, "stiff_vibrations_per_cm": [1404, 1439, 2034, 2050, 2684, 3086, 3141], "bonded_neighbours_Å": {"C120": "H123 1.09, H121 1.09, H122 1.12, Si5 1.88", "H122": "C120 1.12", "Si124": "H126 1.52, H125 1.52"}, "bader_charges_e": {"C120": -0.78, "H122": -0.05, "Si124": 1.39, "sum over the atoms from the gas": -0.01}, "gap_eV": {"r²SCAN+rVV10": 2.51, "HSE06-D3(BJ)": 3.17}, "dipole_e_Å": -1.1}, {"state": "the saddle", "is": "a saddle", "energy_eV": 0.37, "lengths_Å": {"Si124–C120": 2.29, "Si124–H122": 1.52, "C120–H122": 1.58}, "angles_deg": {"H122–C120–Si124": 41, "C120–H122–Si124": 95}, "imaginary_wavenumber_per_cm": 1192, "stiff_vibrations_per_cm": [1378, 2111, 2191, 2209, 3068, 3132], "bonded_neighbours_Å": {"C120": "H121 1.09, H123 1.09, Si5 1.87, Si124 2.29", "H122": "Si124 1.52", "Si124": "H125 1.49, H126 1.49, H122 1.52, C120 2.29"}, "bader_charges_e": {"C120": -1.0, "H122": -0.37, "Si124": 1.92, "sum over the atoms from the gas": 0.56}, "gap_eV": {"r²SCAN+rVV10": 2.55, "HSE06-D3(BJ)": 3.08}, "dipole_e_Å": -0.96}, {"state": "the path's end", "is": "a minimum", "energy_eV": -2.53, "lengths_Å": {"Si124–C120": 1.88, "Si124–H122": 1.48, "C120–H122": 2.82}, "stiff_vibrations_per_cm": [1380, 2202, 2231, 2238, 3001, 3042], "bonded_neighbours_Å": {"C120": "H123 1.10, H121 1.10, Si124 1.88, Si5 1.88", "H122": "Si124 1.48", "Si124": "H122 1.48, H125 1.48, H126 1.49, C120 1.88"}, "bader_charges_e": {"C120": -1.49, "H122": -0.7, "Si124": 2.81, "sum over the atoms from the gas": 1.41}, "gap_eV": {"r²SCAN+rVV10": 3.15, "HSE06-D3(BJ)": 3.76}, "dipole_e_Å": -0.97}]}, "structures": {"about": "Positions in Å of the reacting groups and the atoms that hold them, with the vacuum along +z. The slab is periodic in its plane, so two bonded atoms may be printed a cell apart. The minima and saddles are r²SCAN+rVV10's.", "the path's start": "Si5 1.77 3.08 15.27; C120 1.80 3.08 17.15; H121 2.27 3.98 17.54; H122 0.73 3.01 17.49; H123 2.32 2.21 17.56; Si124 0.31 3.61 19.37; H125 0.69 5.06 19.10; H126 1.66 3.31 20.00", "the saddle": "Si5 1.76 3.08 15.30; C120 1.87 3.09 17.17; H121 2.52 3.92 17.46; H122 0.40 2.78 17.65; H123 2.33 2.17 17.54; Si124 0.49 3.61 18.92; H125 0.62 5.06 18.66; H126 1.59 3.20 19.84", "the path's end": "Si5 1.77 3.08 15.32; C120 1.89 3.01 17.19; H121 2.84 3.50 17.44; H122 -0.58 2.96 18.56; H123 2.06 1.96 17.43; Si124 0.76 3.60 18.58; H125 0.58 5.07 18.57; H126 1.43 3.23 19.85"}, "notes_on_the_results": {"doubts": ["The single point of the arriving gas has a force of 0.24 eV/Å, where the run that made its structure had 0.01."]}, "run_times": ["relaxations with the learned potential PET-MAD and D3(BJ) (123 atoms): 26 s on 8 vCPUs (Intel Xeon).", "search for the step's paths with the learned potential PET-MAD and D3(BJ) (126 atoms): 3,268 s on 16 vCPUs (AMD EPYC).", "r²SCAN+rVV10 relaxation in our DFT code, with the learned potential PET-MAD choosing the steps, 4 runs (123 to 126 atoms): 47 to 204 s each on 16 vCPUs (AMD EPYC, Intel Xeon, Intel Xeon 6975P-C).", "r²SCAN+rVV10 single point in our DFT code, with a search for lower electronic states, 7 runs (123 to 126 atoms): 76 to 278 s each on 16 vCPUs (AMD EPYC, Intel Xeon).", "r²SCAN+rVV10 relaxation of a molecule in our DFT code, with the learned potential PET-MAD choosing the steps (3 atoms): 16 s on 8 vCPUs (AMD EPYC).", "r²SCAN+rVV10 single point of a molecule in our DFT code, with a search for lower electronic states (3 atoms): 55 s on 8 vCPUs (AMD EPYC).", "r²SCAN+rVV10 search for saddles and their ends in our DFT code, with the learned potential PET-MAD choosing the steps (126 atoms): 638 s on 16 vCPUs (Intel Xeon).", "rev-vdW-DF2 single point of a molecule in our DFT code, with a search for lower electronic states (3 atoms): 14 s on 8 vCPUs (AMD EPYC).", "RPBE single point of a molecule in our DFT code, with a search for lower electronic states (3 atoms): 8 s on 8 vCPUs (AMD EPYC).", "HSE06-D3(BJ) single point of a molecule in our DFT code, with a search for lower electronic states (3 atoms): 20 s on 8 vCPUs (AMD EPYC).", "ωB97M-V single point of a molecule in our DFT code, with a search for lower electronic states (3 atoms): 45 s on 8 vCPUs (AMD EPYC).", "rev-vdW-DF2 single point in our DFT code, with a search for lower electronic states (123 atoms): 86 s on 16 vCPUs (AMD EPYC).", "RPBE single point in our DFT code, with a search for lower electronic states (123 atoms): 44 s on 16 vCPUs (AMD EPYC).", "HSE06-D3(BJ) single point in our DFT code, with a search for lower electronic states (123 atoms): 594 s on 16 vCPUs (Intel Xeon).", "ωB97M-V single point in our DFT code, with a search for lower electronic states (123 atoms): 1,367 s on 16 vCPUs (AMD EPYC).", "rev-vdW-DF2 single points on 3 structures in our DFT code, with a search for lower electronic states (126 atoms): 257 s on 16 vCPUs (AMD EPYC).", "RPBE single points on 3 structures in our DFT code, with a search for lower electronic states (126 atoms): 126 s on 16 vCPUs (AMD EPYC).", "HSE06-D3(BJ) single points on 3 structures in our DFT code, with a search for lower electronic states (126 atoms): 2,543 s on 16 vCPUs (AMD EPYC 9755).", "ωB97M-V single points on 3 structures in our DFT code, with a search for lower electronic states (126 atoms): 3,524 s on 16 vCPUs (AMD EPYC).", "r²SCAN+rVV10 force constants by finite differences in our DFT code, 4 runs (123 to 126 atoms): 382 to 1,415 s each on 16 vCPUs (AMD EPYC, Intel Xeon).", "r²SCAN+rVV10 force constants by finite differences in our DFT code (3 atoms): 43 s on 8 vCPUs (AMD EPYC).", "single points of a molecule or a capped cluster in HSE06-D3(BJ), ωB97M-V, r²SCAN+rVV10, in a triple-zeta basis, in our DFT code, 5 runs (3 to 11 atoms): 4 to 17 s each on 8 vCPUs (AMD EPYC, Intel Xeon).", "CCSD(T) of a molecule or a capped cluster in a triple-zeta basis, with MP2 in a quadruple-zeta one, in our DFT code, 5 runs (3 to 11 atoms): 5 to 51 s each on 8 vCPUs (AMD EPYC, Intel Xeon)."]}